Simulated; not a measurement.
{"material": "amorphous ZrO₂ on GaAs", "family": "amorphous insulators on silicon, germanium and other cubic channels", "design": {"channel": "GaAs", "host": "Zr", "guest": null, "share": 0.5, "nitrogen": 0}, "what": "band alignment of amorphous ZrO₂ and GaAs(001), as the mean of 10 stacks", "method": "A stack is periodic, with two abrupt interfaces on GaAs(001), and has no native oxide, interlayer, hydrogen or fixed charge. Both of the channel's faces end in Ga. The insulator has just enough extra anions to take the electrons of the faces' cut bonds. The insulator was melted and quenched between the faces by the learned potential PET-MAD, with every mass set to 25 u, under restraints that keep the channel whole, its back bonds free of anions, the anions apart and the film unpolarised. Then r²SCAN relaxed it for up to about eight steps at one k-point, with the channel's inner planes held, and lined up the two sides by the potentials at their atoms. The insulator's edges are medians over 6 cells of the glass alone, which PET-MAD quenched and r²SCAN relaxed. They are from PBE0 with 1/ε∞ of exact exchange, in one snapshot of PET-MAD's zero-point and 300 K vibrations. The channel's edges are HSE06's at r²SCAN's lattice, with the valence edge raised as spin–orbit coupling raises r²SCAN's. The code is our DFT code, but for the channel's lattice and spin–orbit shift and the glass's ε∞, which are VASP's. The optical permittivity is from r²SCAN in VASP.", "check_against_measurements": {"summary": "This method failed its check, against internal photoemission from one group on 12 channels and photoemission from seven groups on silicon. Between channels, a change in the insulator's conduction edge over the channel's valence edge was 0.68 eV off (root mean square), where 0.5 was allowed and predicting no change gives 0.70. A change of insulator was 0.69 eV off for electrons, against 0.64, and 0.87 for holes, against 0.92. Without silica, both were about twice as far off as predicting no change. Against internal photoemission, the conduction edges of insulators other than silica lay 0.5 eV too low on silicon, on average, and 0.5 eV too high on germanium. Barriers for holes were 0.7 eV too high on average, and Al₂O₃'s and HfO₂'s on silicon 0.9 to 2.3 eV too high. Nine of the alloy channels weren't compared, SiGe among them. The channel's gap, which the barrier for electrons subtracts, is unchecked, as are the density, the permittivity and the bonds.", "properties": {}}, "caveats": ["The potential feels no long-range field, and it sets where the ions near the interface end up, and so the interface's dipole. Melting eight pairs again in r²SCAN moved their mean barriers by up to 0.7 eV, and the standard errors leave that out.", "A stack has a gap if r²SCAN gives it over 0.3 eV at its one k-point. The others are averaged in, and the mean is unsound if they are the majority.", "By our own rule, a cell is partly crystallised if its cations' strongest Bragg peak is over half a perfect crystal's. Glassy ones have 0.15 to 0.4 of it, and some lie between.", "The hybrid's gaps of these glasses can miss those of real films by about 2 eV either way. Silica's is 9.9 eV against a measured 8.9 (Afanas'ev and Stesmans, 2000)."], "percent_of_stacks_with_a_gap": 100.0, "channel_gap_ev": 1.231, "values": {"electron_barrier_ev": 1.472, "hole_barrier_ev": 2.744, "insulator_gap_ev": 5.448, "density_g_cm3": 5.262, "optical_permittivity": 4.525}, "standard_errors_of_sampling": {"electron_barrier_ev": 0.061, "hole_barrier_ev": 0.058, "insulator_gap_ev": 0.046, "density_g_cm3": 0.034, "optical_permittivity": 0.04}, "standard_deviation_between_stacks_ev": 0.162, "with_the_glass_edges_from": {"r2scan": {"electron_barrier_ev": 1.046, "hole_barrier_ev": 1.982}, "hse06": {"electron_barrier_ev": 1.407, "hole_barrier_ev": 2.694}, "dielectric_dependent_pbe0_at_rest": {"electron_barrier_ev": 1.685, "hole_barrier_ev": 2.924}}, "partly_crystallised_but_counted_with_the_rest": {"stacks": "0 of 10", "cells_of_the_glass": "0 of 6"}, "definitions": "The barrier for holes is the channel's valence edge less the insulator's, and that for electrons is the insulator's conduction edge less the channel's. By our own rule, the glass's valence edge passes over one filled level for every 20 anions, which in oxides usually puts it 0.2 to 0.7 eV under the highest, and with nitrogen can put it further. Its conduction edge passes over up to as many empty levels that are spread over fewer than ten atoms.", "run_times": ["r²SCAN and HSE06 on the channel's crystal in our DFT code (8 atoms): 46 s on 16 vCPUs (Intel Xeon).", "melt, quench and vibrations of the glass with PET-MAD, 6 runs (99 atoms): 888 to 1,535 s each on 4 vCPUs (AMD EPYC, Intel Xeon).", "r²SCAN relaxation of the glass in our DFT code, 6 runs (99 atoms): 70 to 394 s each on 16 vCPUs (AMD EPYC, Intel Xeon).", "levels of the glass in our DFT code, once with HSE06 and twice with dielectric-dependent PBE0, 6 runs (99 atoms): 195 to 486 s each on 16 vCPUs (AMD EPYC, Intel Xeon).", "melt and quench of the insulator on the channel with PET-MAD, 10 runs (226 atoms): 522 to 1,272 s each on 16 vCPUs (AMD EPYC, Intel Xeon).", "r²SCAN relaxation of the stack in our DFT code, 10 runs (226 atoms): 233 to 389 s each on 16 vCPUs (AMD EPYC, Intel Xeon)."]}